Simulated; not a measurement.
{"material": "amorphous In₉₄Zn₆ oxide", "nominal_atomic_percent": {"In": 38.06, "O": 59.51, "Zn": 2.43}, "how_its_cells_were_made": "The learned potential PET-MAD-S 1.6 cooled 6 melts of about 100 atoms (starting temperature 3300 to 3600 K) at 75 to 240 K/ps, with its pressure corrected to DFT's, to 45% of their starting temperature, and then to 300 K in a few ps. VASP, in r²SCAN+rVV10 without spin, then relaxed each glass's atoms and volume at 0 K. Springs kept the hot anions from pairing. So fast a quench leaves more disorder than a real glass has, and the composition may really crystallise or unmix.", "cell": "Number 4 of 6. One cell's values scatter about the glass's.", "atoms_in_the_cell": {"In": 38, "O": 60, "Zn": 3}, "structure": {"method": "A learned potential's quench, last relaxed in r²SCAN+rVV10 by our DFT code.", "cubic_cell_side_angstrom": 10.987, "positions_angstrom": {"In": [[0.67, 7.75, 8.85], [3.86, 6.83, 8.37], [1.28, 3.07, 8.82], [2.96, 1.29, 4.37], [3.75, 4.04, 2.57], [9.94, 5.06, 7.53], [5.99, 6.65, 2.02], [2.72, 7.08, 3.05], [3.74, 1.23, 7.84], [0.65, 10.55, 6.27], [1.03, 4.34, 5.07], [1.0, 5.2, 0.29], [8.37, 0.28, 1.26], [2.87, 8.39, 0.25], [1.88, 7.4, 5.98], [9.49, 1.73, 4.39], [7.73, 6.62, 9.92], [0.41, 9.88, 3.01], [9.63, 4.67, 2.61], [0.56, 10.91, 10.05], [4.34, 9.58, 6.19], [4.14, 3.87, 6.25], [6.85, 4.2, 8.07], [9.37, 3.33, 10.27], [7.66, 9.2, 4.23], [6.02, 1.17, 4.09], [3.11, 1.32, 0.36], [5.55, 9.54, 9.7], [0.6, 2.01, 2.15], [8.96, 9.56, 9.06], [5.1, 6.69, 5.23], [6.7, 3.54, 1.26], [7.27, 4.13, 4.36], [9.57, 8.01, 0.99], [10.04, 7.28, 4.9], [6.73, 0.82, 6.99], [4.2, 4.1, 10.16], [5.2, 10.03, 1.82]], "O": [[10.4, 6.17, 1.39], [7.45, 7.59, 0.76], [1.05, 6.29, 4.39], [7.53, 2.03, 5.38], [4.36, 0.08, 3.42], [9.57, 10.04, 0.09], [1.05, 0.56, 4.13], [5.2, 5.26, 8.81], [6.07, 4.74, 5.96], [3.35, 5.83, 6.48], [1.13, 8.99, 10.41], [6.58, 10.67, 0.14], [2.76, 2.21, 2.29], [8.04, 0.38, 8.53], [8.61, 8.45, 5.91], [5.65, 3.03, 3.15], [2.27, 1.04, 9.31], [5.0, 2.31, 0.02], [10.6, 3.5, 1.02], [10.86, 4.67, 9.46], [10.62, 1.76, 9.4], [2.29, 3.49, 10.68], [10.0, 0.8, 6.13], [9.68, 7.58, 9.8], [9.53, 8.61, 3.09], [6.48, 7.57, 3.9], [4.54, 7.84, 10.04], [0.44, 3.66, 6.9], [9.92, 0.52, 2.67], [7.06, 10.68, 2.82], [3.26, 3.26, 8.04], [7.21, 8.48, 8.91], [1.61, 8.5, 2.07], [5.05, 4.9, 0.98], [4.68, 1.8, 5.84], [1.22, 0.44, 0.98], [3.91, 10.34, 0.17], [5.06, 10.62, 7.98], [7.93, 2.08, 0.27], [0.03, 6.79, 7.02], [7.6, 4.56, 10.36], [2.24, 5.36, 1.95], [5.37, 7.82, 6.95], [7.47, 5.18, 2.47], [6.27, 10.38, 5.48], [2.51, 8.36, 7.69], [2.14, 6.47, 9.91], [4.4, 8.08, 1.83], [0.54, 8.89, 5.04], [9.28, 5.28, 4.77], [2.71, 0.06, 6.31], [5.94, 2.28, 8.33], [8.75, 3.33, 8.03], [8.39, 2.88, 3.0], [8.02, 6.0, 7.85], [10.93, 3.22, 3.75], [2.85, 3.44, 4.66], [3.5, 8.19, 4.81], [10.86, 9.89, 8.18], [4.42, 5.78, 3.53]], "Zn": [[9.51, 1.56, 7.79], [7.32, 7.69, 7.08], [6.52, 1.4, 10.01]]}}, "density": {"method": "The volume that VASP's r²SCAN+rVV10 gave after the learned potential's quench.", "known_error": "It was 4% from the measured density (root mean square) in 45 oxide glasses and dense films.", "g_per_cm3": 6.91}, "thermal_conductivity": {"method": "Calculated by the harmonic theory of Allen and Feldman, in r²SCAN+rVV10 without spin, by our plane-wave PAW DFT code. That relaxed the cell's atoms again at its volume, to 0.003 eV/Å, and found its force constants by perturbation theory, at 500 eV and Γ. They were interpolated to 4×4×4 wavevectors, with the long-ranged forces of the Born charges. A mode's diffusivity sums its couplings to the others by the heat flux, and we gave that sum's delta function a Gaussian's standard deviation of 0.97 meV, which is four spacings of the lower half of the modes. The modes have Bose–Einstein statistics, and the structure is frozen at every temperature. Anharmonicity, the long free paths of sound waves, any electrons' heat and a film's interfaces are left out.", "known_error": "It usually reads low, and it failed its check on films. For about 55 bulk oxide glasses at room temperature, it gave a median 0.8 of the measured value, and 0.65 to 1.1 for eight in ten. About a quarter of those were measured as diffusivities, which we multiplied by our own heat capacities. For 19 oxide and nitride films the median was 0.8 too, but that range was 0.5 to 1.6, and it predicted the changes between one laboratory's films no better than assuming none. In–Zn and In–Ga–Zn oxides read 0.45 to 0.75, and no oxide of Hf or Zr could be checked. Other temperatures are nearly unchecked, and the cold values can be much lower still, as Si₃N₄'s was at 100 K.", "at_300_k_w_per_m_k": 0.814, "along_x_y_and_z_at_300_k_w_per_m_k": [0.841, 0.811, 0.79], "by_temperature_w_per_m_k": {"100 K": 0.458, "150 K": 0.603, "200 K": 0.702, "250 K": 0.769, "300 K": 0.814, "400 K": 0.868, "500 K": 0.896, "600 K": 0.912}}, "dielectric_response": {"method": "Perturbation theory in r²SCAN+rVV10 by our DFT code, on a shifted 2×2×2 mesh, with the ions' part from the harmonic modes at Γ. One soft mode can dominate that part in a cell.", "known_error": "These weren't themselves checked against measurements. In 356 oxide cells both constants were a median 2% above those of a method in VASP, whose static constant erred by about 25% against measured oxides. That one was 1.6 to 1.8 times too high for five of nine films with much La or Zr, and only 0.4 to 0.6 of the four highest measured constants, those of Nb₂O₅, SrTa₂O₆, LaLuO₃ and a bismuth borate.", "electronic_dielectric_constant": 4.59, "static_dielectric_constant": 16.9, "mean_born_charges_e": {"In": 3.27, "O": -2.18, "Zn": 2.16}}, "notes_on_the_results": {"remarks": ["5 of the 6 melts showed Bragg peaks at first, and ended amorphous only when cooled again, faster."]}, "run_times": ["r²SCAN+rVV10 relaxation, perturbation theory with a field and Allen–Feldman sums in our DFT code (101 atoms): 649 s on 16 vCPUs (Intel Xeon)."]}